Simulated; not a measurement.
{"film": "amorphous Ta₃N₅", "guest": "Co", "method": "Plane-wave PAW DFT in our DFT code, at Γ, in fixed periodic cells with one added atom of the guest. Many starts were proposed by a learned potential, and r²SCAN found every structure here, with a cutoff of 330 eV, coarse grids and a held total spin. Energies are single points at those structures, with a free spin and the program's search for lower electronic states, in r²SCAN, r²SCAN+rVV10 and PBEsol at 570 eV, and in HSE06 and DD-PBE0 at 510 eV. (The cutoffs are smooth, and the program's warnings quote their upper ends, 10% higher.) Another method may prefer another site, spin or path than r²SCAN's. DD-PBE0 is PBE0 with 1/ε∞ of exact exchange, here 0.11. A full shell with a wide gap was tested for a magnetic state only in r²SCAN. There is no spin–orbit coupling, and no thermal or zero-point term. A cell's highest filled and lowest empty Kohn–Sham levels are given where they lie at the guest, shifted for its images, which can put them outside the gap.", "cells": "The film is modelled by 5 periodic cells, with no surface, which were chosen from 8 for a low energy and a wide gap. They were quenched from the melt, with springs to keep hot anions from pairing: 3 by the learned potential NEP89, under 1 GPa, at a median of about 40 K/ps and 2 by the learned potential PET-MAD-S 1.6 at a median of about 300 K/ps. The learned potential PET-MAD-S 1.6 then annealed each briefly and kept whichever of 230 or more local disturbances lowered it, and r²SCAN+rVV10 relaxed it to zero stress. This record uses 2 of them.", "check_against_measurements": "We found no measured energy of solution or charge level to check these against. Ten ions' bonds in silica, two silicate glasses and As₂Se₃ were a mean of 3.7% from those in X-ray absorption, and mostly too long, which missed our mark of 3%. The measured ions have compensating charges nearby, which these lack, and six are in a glass of another composition.", "known_errors": "Cells scatter by a median 0.14 eV, and in 10 trials another seed's first search moved the stablest energy by a mean of 0.15 eV (each about 6% of a typical one), and at worst by 0.65 eV. In cells four times as large, 9 energies at charge +1 moved by a mean of 0.02 eV (about 1%), 16 at +2 by 0.10 eV (2%), and 10 at higher charges by 0.25 eV (5%), and at worst by 0.53 eV. About a tenth of charged sites have a potential that is centred away from the guest, and can be further off. VASP's r²SCAN, at the same structures, differed from 21 energies of solution by a mean of 0.04 eV (1.5%). A search twice as hard found a site over 0.1 eV lower for 16 of 81 charges, and ended that much higher for 3. Real films have rarer and deeper sites, and other defects, than a few small cells do, and their density may differ.", "film_alone": {"atoms_in_a_cell": {"N": 70, "Ta": 42}, "density_g_per_cm3": 10.28, "r²SCAN_permittivity_at_Γ_as_a_median_of_three_cells": {"static": 42.15, "optical": 8.98}, "gap_at_Γ_eV": {"r²SCAN": 1.71, "r²SCAN+rVV10": 1.7, "PBEsol": 1.41, "HSE06": 2.33, "DD-PBE0": 2.14}}, "definitions": "An energy of solution is that of moving one atom from its own crystal (ferromagnetic hcp Co, relaxed in each semilocal method on a dense mesh), or from the vacuum, to the lowest site found in a cell. Any electrons go to or from the middle of that method's gap. A real contact sets another Fermi level, and each eV higher adds the charge × 1 eV, so a negative energy needn't mean that the metal dissolves. A charge is the whole cell's, and needn't be the guest's oxidation state. Its images are corrected by Kumagai and Oba's scheme. Charges from −1 to +3 were tried. A learned potential relaxed over 100 starts in a cell, in its voids and its bonds, and at each charge r²SCAN relaxed the lowest few and some others. In cell 1 r²SCAN also started from low sites found there for Mg. The guest replaces no atom, so a slow reaction with the film could end lower. A charge has values only if r²SCAN leaves no loose electron, hole or spin in the film in at least half of the cells, though the film's own bonds may take up or give a pair of electrons. A level under 0 or over the gap lies in a band. Two of the film's atoms count as bonded up to 0.33 Å over their covalent radii's sum, unless both are Si, Ge, B or P and they share two or more N, O or C neighbours. A bond is listed as broken or made only if their distance also changes by over 0.5 Å, and a metal's contacts with metals, Si or Ge aren't listed.", "stablest_charge_at_mid-gap": {"r²SCAN": "+2", "r²SCAN+rVV10": "+2", "PBEsol": "+3", "HSE06": "+2", "DD-PBE0": "+2"}, "its_mean_energy_of_solution_eV": {"from_its_crystal": {"r²SCAN": -0.97, "r²SCAN+rVV10": -1.1, "PBEsol": -1.04}, "from_the_free_atom": {"r²SCAN": -5.59, "r²SCAN+rVV10": -5.99, "PBEsol": -6.86, "HSE06": -5.06, "DD-PBE0": -5.24}}, "references'_moments_μB": {"the_free_atom": 3.0, "an_atom_of_its_crystal": {"r²SCAN": 1.8, "r²SCAN+rVV10": 1.7, "PBEsol": 1.6}}, "mean_charge_levels_over_the_valence_edge_eV": {"r²SCAN": {"+3/+2": 0.59, "+2/+1": 1.21}, "r²SCAN+rVV10": {"+3/+2": 0.59, "+2/+1": 1.2}, "PBEsol": {"+3/+1": 1.01}, "HSE06": {"+3/+2": 0.57, "+2/+1": 1.9}, "DD-PBE0": {"+3/+2": 0.9, "+2/+1": 1.5}}, "methods_agree_on": {"the_stablest_charge": false, "the_sign_from_its_crystal": true, "the_sign_from_the_free_atom": true}, "by_charge": {"+1": {"mean_from_its_crystal_eV": {"r²SCAN": -0.61, "r²SCAN+rVV10": -0.74, "PBEsol": -0.43}, "mean_from_the_free_atom_eV": {"r²SCAN": -5.24, "r²SCAN+rVV10": -5.63, "PBEsol": -6.25, "HSE06": -4.33, "DD-PBE0": -4.8}, "r²SCAN_lowest_sites": {"cell 1": {"from_its_crystal_eV": -0.39, "charge_correction_in_that_eV": 0.05, "film's_bonds_changed": "none", "neighbours_Å": "N 1.96, N 2.02, N 2.12, N 2.17, N 2.28, Ta 2.52", "guest's_Bader_charge_e": 0.87, "cell's_moment_μB": 2.0, "guest's_Hirshfeld_moment_μB": 1.79, "highest_filled_level": {"over_the_film's_valence_edge_eV": 0.66, "share_on_the_guest": 0.74}, "atoms_within_3.6_Å_of_the_guest_xyz": "N -1.57 -0.25 1.15; N 1.92 0.45 -0.41; N -1.21 1.40 -1.03; N 0.38 1.95 0.86; N -0.73 -1.44 -1.61; Ta 0.63 2.09 -1.24; Ta 1.85 1.00 1.85; Ta -2.39 1.61 0.55; N 0.92 0.88 -2.91; N 2.48 -1.08 1.76; Ta 0.34 -3.07 -1.08; N 0.37 -3.29 0.80; Ta -1.26 -0.34 3.20; N -0.03 1.18 3.27; Ta 0.58 -1.01 -3.35; Ta -3.15 -1.31 0.98"}, "cell 2": {"from_its_crystal_eV": -0.84, "charge_correction_in_that_eV": 0.04, "film's_bonds_changed": {"broken": {"Ta–N": 12}, "made": {"Ta–N": 12}}, "neighbours_Å": "N 1.94, N 1.97, N 1.98, N 2.06", "guest's_Bader_charge_e": 0.88, "cell's_moment_μB": 2.0, "guest's_Hirshfeld_moment_μB": 1.7, "highest_filled_level": {"over_the_film's_valence_edge_eV": 0.83, "share_on_the_guest": 0.6}, "atoms_within_3.6_Å_of_the_guest_xyz": "N 0.02 -1.72 0.90; N -0.52 1.69 -0.85; N 1.00 -0.94 -1.44; N 1.10 1.45 0.97; N -1.67 1.13 1.83; Ta -2.31 1.53 -0.10; Ta 1.85 -2.05 0.16; Ta 0.22 0.95 2.65; N 2.67 -0.75 1.31; Ta 1.35 2.72 -0.63; N -3.19 -0.42 0.18; Ta 1.71 0.13 -2.96; Ta 0.19 -2.44 -2.46; N 1.54 2.00 -2.47; Ta -0.85 1.88 -2.88; N 0.42 -0.82 3.44; N -2.69 0.88 -2.18"}}}, "+2": {"mean_from_its_crystal_eV": {"r²SCAN": -0.97, "r²SCAN+rVV10": -1.1, "PBEsol": -0.46}, "mean_from_the_free_atom_eV": {"r²SCAN": -5.59, "r²SCAN+rVV10": -5.99, "PBEsol": -6.28, "HSE06": -5.06, "DD-PBE0": -5.24}, "r²SCAN_lowest_sites": {"cell 1": {"from_its_crystal_eV": -0.65, "charge_correction_in_that_eV": 0.25, "film's_bonds_changed": "none", "neighbours_Å": "N 2.11, N 2.13, N 2.14, N 2.19", "guest's_Bader_charge_e": 1.21, "cell's_moment_μB": 3.0, "guest's_Hirshfeld_moment_μB": 2.56, "lowest_empty_level": {"over_the_film's_valence_edge_eV": 1.43, "share_on_the_guest": 0.45}, "atoms_within_3.6_Å_of_the_guest_xyz": "N 1.92 0.57 -0.67; N -1.22 1.65 -0.54; N -0.09 -1.07 1.85; N -1.98 -0.87 -0.33; Ta -2.73 0.81 0.44; N -0.71 -3.02 -0.26; Ta 0.61 -2.86 1.38; N -2.13 0.97 2.26; N 2.05 -2.64 -0.35; Ta 3.11 -1.07 -0.68; N 1.55 2.81 1.24; Ta -1.98 -1.86 -2.13; N -0.11 -2.08 -2.76; Ta -0.80 3.02 -1.73"}, "cell 2": {"from_its_crystal_eV": -1.29, "charge_correction_in_that_eV": 0.09, "film's_bonds_changed": {"broken": {"Ta–N": 10}, "made": {"Ta–N": 12}}, "neighbours_Å": "N 1.92, N 1.96, N 1.97, N 2.12, N 2.12", "guest's_Bader_charge_e": 1.02, "cell's_moment_μB": 1.0, "guest's_Hirshfeld_moment_μB": 0.95, "highest_filled_level": {"over_the_film's_valence_edge_eV": 0.29, "share_on_the_guest": 0.33}, "atoms_within_3.6_Å_of_the_guest_xyz": "N 0.16 -1.72 0.83; N -0.38 1.68 -0.94; N 1.02 -0.86 -1.45; N -1.27 0.83 1.47; N 1.30 1.45 0.85; Ta -2.23 1.53 -0.21; Ta 0.42 0.93 2.55; Ta 1.99 -2.03 0.08; N -3.11 -0.43 0.04; N 2.83 -0.73 1.22; Ta 1.46 2.73 -0.71; Ta 0.28 -2.42 -2.52; N -2.54 0.90 -2.27; N 0.56 -0.84 3.38; Ta 1.82 0.16 -3.02; Ta -0.23 -2.53 2.51; Ta -2.97 -0.29 1.99"}}}, "+3": {"mean_from_its_crystal_eV": {"r²SCAN": -0.7, "r²SCAN+rVV10": -0.84, "PBEsol": -1.04}, "mean_from_the_free_atom_eV": {"r²SCAN": -5.33, "r²SCAN+rVV10": -5.73, "PBEsol": -6.86, "HSE06": -4.47, "DD-PBE0": -5.07}, "r²SCAN_lowest_sites": {"cell 1": {"from_its_crystal_eV": -0.29, "charge_correction_in_that_eV": 0.27, "film's_bonds_changed": {"broken": {"Ta–N": 1}, "made": {"Ta–N": 4}}, "neighbours_Å": "N 1.94, N 1.95, N 1.96, N 2.01, N 2.01, N 2.02", "guest's_Bader_charge_e": 1.06, "cell's_moment_μB": 0, "atoms_within_3.6_Å_of_the_guest_xyz": "N -0.01 -0.21 -1.93; N -1.50 -1.24 0.09; N 1.38 -1.36 0.29; N 1.50 1.25 -0.48; N -1.46 1.38 0.09; N -0.14 -0.34 1.98; Ta -2.11 0.06 1.49; Ta 0.02 2.57 -0.36; Ta -0.18 -2.43 1.08; Ta 2.84 0.05 0.57; Ta -1.48 -1.79 -1.89; Ta 1.59 -2.17 -1.55; N -0.06 -3.02 -1.02; Ta 1.77 0.71 -2.60; N 3.12 -0.62 -1.42; Ta -1.24 1.21 -3.09"}, "cell 2": {"from_its_crystal_eV": -1.12, "charge_correction_in_that_eV": 0.23, "film's_bonds_changed": {"broken": {"Ta–N": 12}, "made": {"Ta–N": 13}}, "neighbours_Å": "N 1.89, N 1.91, N 1.95, N 1.97, N 2.08", "guest's_Bader_charge_e": 1.14, "cell's_moment_μB": 0.0, "guest's_Hirshfeld_moment_μB": 0.04, "lowest_empty_level": {"over_the_film's_valence_edge_eV": 1.1, "share_on_the_guest": 0.45}, "atoms_within_3.6_Å_of_the_guest_xyz": "N 0.12 -1.71 0.80; N 1.19 1.29 0.75; N -0.42 1.64 -0.96; N 0.99 -0.87 -1.47; N -1.30 0.80 1.42; Ta 0.36 0.89 2.55; Ta -2.31 1.52 -0.24; Ta 1.96 -2.07 0.03; N 2.79 -0.80 1.19; Ta 1.39 2.71 -0.77; N -3.12 -0.46 -0.01; N 0.51 -0.88 3.35; Ta 0.23 -2.44 -2.54; Ta 1.78 0.14 -3.06; Ta -0.28 -2.56 2.48; N -2.60 0.88 -2.31"}}}}, "charges_with_no_value": {"−1": "In r²SCAN an electron lies in the film, away from the guest, in most or all of the cells.", "0": "In r²SCAN an electron lies in the film, away from the guest, in most or all of the cells."}, "doubts": ["Some of these results are doubtful; see the notes after them."], "notes_on_the_results": {"doubts": ["At charge +1 in cell 2, the film ends 0.48 eV lower in r²SCAN once the guest is taken out again, and that gain isn't counted.", "At charge +2 in cell 2, the film ends 0.48 eV lower in r²SCAN once the guest is taken out again, and that gain isn't counted.", "At charge +2, the cells' sites rank quite differently in PBEsol than in r²SCAN, so the mean there is probably too high, and its levels unsure.", "At charge +3 in cell 2, the program questions the state or energy in DD-PBE0 (started_without_orbitals).", "At charge +3 in cell 2, the film ends 0.48 eV lower in r²SCAN once the guest is taken out again, and that gain isn't counted."]}, "run_times": ["the guest's starting places, by geometry alone, 2 runs: 12 s each on 4 vCPUs (Intel Xeon).", "relaxations with a learned potential, and not DFT, 20 runs (113 atoms): 6 to 22 s each on one shared H100.", "relaxations at each charge, in r²SCAN at the searches' cutoff, in our DFT code, 2 runs (113 atoms): 355 to 411 s each on one H100.", "relaxations at each charge, in r²SCAN at the searches' cutoff, in our DFT code, 5 runs (113 atoms): 198 to 2,310 s each on 4 vCPUs (AMD EPYC 9755).", "single points in r²SCAN, then r²SCAN+rVV10, then PBEsol, with the search for lower states, in our DFT code, 10 runs (112 to 113 atoms): 168 to 2,914 s each on 8 vCPUs (AMD EPYC, AMD EPYC 9755, Intel Xeon).", "single points in HSE06, then DD-PBE0, with the search for lower states, in our DFT code, 2 runs (112 atoms): 21 to 22 s each on one H200.", "relaxations of the film with the guest taken out, in r²SCAN at the searches' cutoff, in our DFT code, 3 runs (112 atoms): 96 to 377 s each on 4 vCPUs (AMD EPYC, AMD EPYC 9755).", "single points in HSE06, then DD-PBE0, with the search for lower states, in our DFT code, 8 runs (113 atoms): 48 to 107 s each on one H100.", "single points in r²SCAN, with the search for lower states, in our DFT code, 2 runs (112 atoms): 125 to 664 s each on 8 vCPUs (AMD EPYC 9755).", "the free atom in r²SCAN, in our DFT code (1 atoms): 367 s on 8 vCPUs (AMD EPYC).", "the free atom in r²SCAN+rVV10, in our DFT code (1 atoms): 169 s on 8 vCPUs (AMD EPYC).", "the free atom in PBEsol, in our DFT code (1 atoms): 37 s on 8 vCPUs (AMD EPYC).", "the free atom in HSE06, in our DFT code (1 atoms): 197 s on 8 vCPUs (AMD EPYC).", "the free atom in DD-PBE0, in our DFT code (1 atoms): 1,158 s on 8 vCPUs (Intel Xeon).", "the guest's own crystal, relaxed in r²SCAN, in our DFT code (2 atoms): 24 s on 8 vCPUs (AMD EPYC).", "the guest's own crystal, relaxed in r²SCAN+rVV10, in our DFT code (2 atoms): 17 s on 8 vCPUs (AMD EPYC).", "the guest's own crystal, relaxed in PBEsol, in our DFT code (2 atoms): 10 s on 8 vCPUs (AMD EPYC)."]}